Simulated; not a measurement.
{"subject": "GaN with O on 1.39% of the N sites (6.1×10²⁰ cm⁻³)", "series": ["Dopants on 1.39% of the N sites of GaN (6.1×10²⁰ cm⁻³)", "O on N in GaN"], "host": {"name": "GaN", "space_group": "P6_3mc", "conventional_vectors_ang": {"a": [1.592, 2.757, 0.0], "b": [1.592, -2.757, 0.0], "c": [0.0, 0.0, -5.184]}, "about": "Its lattice was relaxed beforehand in our DFT code, with r²SCAN.", "conduction_edge_at": "Γ", "valence_edge_at": "Γ"}, "cell": {"about": "One neutral dopant in a periodic cell with the undoped lattice, so the dopants form an ordered array, all of them substitutional, with no pairs, clusters or compensating defects. It doesn't show whether so much can be dissolved, or how much of it would be active in a real sample. In particular, one neutral dopant can't form a negative DX centre by taking another's electron.", "formula": "Ga72N71O", "nearest_dopants_apart_ang": 11.0, "vectors_ang": [[0.0, 11.029, 0.0], [-9.552, 5.515, 0.0], [0.0, 0.0, 15.553]]}, "structure": {"method": "r²SCAN in VASP 6.6.1 (our patched build), on a k-mesh of 3×3×3, through Γ, with our own optimiser. PBEsol first relaxed 6 starts with no symmetry in a cell of 72 atoms: the dopant on its site, with its neighbours moved out or in, with a bond broken in either of two ways, and shaken. r²SCAN then relaxed the lowest few there, each with the symmetry that it nearly had, and the best once more with no symmetry and a bond stretched. The lowest, and up to three others that might be lower at this concentration, were then relaxed in this cell. A form with less symmetry is taken only if it's lower by about 0.03 eV. In r²SCAN, a dopant whose valence differs from the replaced atom's began with a moment, and unless one is given lost it, or was lower without it. A hybrid's own relaxation, which wasn't run, might trap a carrier that this leaves free.", "site": "N site, beside 4 Ga", "point_group": "3m", "keeps_the_site's_symmetry": true, "dopant's_move_ang": 0.0, "bonds_ang": ["Ga 2.023", "Ga 2.023", "Ga 2.023", "Ga 2.037"], "the_replaced_atom's_bonds_ang": ["Ga 1.946", "Ga 1.946", "Ga 1.946", "Ga 1.954"], "atoms_near_the_dopant_ang": ["O 0.000 0.000 0.000", "Ga 0.000 1.910 0.667", "Ga -1.654 -0.955 0.667", "Ga 1.654 -0.955 0.667", "Ga 0.000 0.000 -2.037", "N -1.593 -0.920 -2.580", "N 0.000 1.840 -2.580", "N 1.593 -0.920 -2.580", "N 1.586 -0.916 2.592", "N 0.000 1.832 2.592", "N -1.586 -0.916 2.592", "N -1.593 2.747 -0.003", "N 3.176 0.006 -0.003", "N 1.593 2.747 -0.003", "N -1.583 -2.754 -0.003", "N -3.176 0.006 -0.003", "N 1.583 -2.754 -0.003", "Ga 0.000 0.000 3.248", "Ga 3.192 1.843 0.648", "Ga 0.000 -3.685 0.648", "Ga -3.192 1.843 0.648", "Ga -1.601 2.761 -1.960", "Ga 3.191 0.006 -1.960", "Ga 1.601 2.761 -1.960", "Ga -1.591 -2.767 -1.960", "Ga -3.191 0.006 -1.960", "Ga 1.590 -2.767 -1.960"]}, "lattice_strain": {"method": "r²SCAN in VASP 6.6.1 (our patched build): the doped cell's stress, less the undoped cell's and corrected for the plane waves' cutoff and the forces left on its atoms, over the host's stiffness. This is the strain that would free the cell, to first order, averaged over the dopant's orientations. It includes the free carriers' own effect. The bands below are at the undoped lattice, and the gap's further change is the undoped host's under this strain, in r²SCAN.", "known_error": "Against measured lattices, for 17 dopants in Si, Ge, diamond, GaAs, GaSb and two oxides, the median error in the strain over the dopants' density was 0.25 Å³, or 9%, with every sign right, which passed our check. In those oxides, Nb's in SrTiO₃ was 1% too large, and Sn's in In₂O₃ 37% too small. It has no layered host.", "mean_linear_strain_percent": 0.111, "by_axis_percent": {"across c": 0.088, "along c": 0.158}, "linear_strain_over_the_dopants'_density_ang3": 1.82, "gap's_further_change_eV": -0.026}, "bands": {"method": "Each method is a self-consistent run in VASP 6.6.1 (our patched build) on the structure above, with a Gaussian smearing of 0.08 eV and no spin–orbit coupling. Our own script unfolds its orbitals by projecting them on the host's Bloch states. A doped cell's band edge is where most of the weight of the host's edge state has gone, so the dopant's own states may lie in the gap beyond it. Where the dopant splits degenerate states, an edge or valley is the mean of those that fold onto one k-point of the cell. Changes are from the same cell with no dopant, and an edge's own shift is against the mean potential at the cores of the host's atoms beyond the dopant's neighbours. A share on an atom is that of the weight within all the atoms' spheres. Carriers count as free where over half of their orbital (or 35%, if that gives a whole number of them) lies on the host's few states nearest the edge, or nearly all on its nearest dozen, and the edge itself holds some. Two filled orbitals that share one such state evenly count as one. The plane waves reach 430 eV, with the PAW files Ga_d_GW, N_GW and O_GW. The undoped host's Fermi surface for that many carriers comes from fine k-meshes of its primitive cell, in the same method, at 0 K, and gives the rigid bands' values. The unfolded band's shift and slope at one pair of k-points then give the values with the dopant, and those with the same carriers in a uniform background in its place. Those points lie away from the array's Bragg planes, on HSE06's surface for the nearest of 0.5, 1, 2 or 3 carriers in the cell. An ordered array also slows an orbital just by mixing in the host's states that it folds nearby, as a random alloy wouldn't. So the slope is divided by that which the same mixture of up to 14 of the nearest would have in the rigid bands. The Fermi level and the edges keep the array's repulsion between those states, except among nearly level ones, whose mean is taken. The optical mass is ne²/ε₀ωp², with ωp unscreened, so a measured plasma edge lies lower by about √ε∞. It has no enhancement by phonons. None of these functionals has the carriers' dynamical screening, which narrows a real doped crystal's gap, and only the hybrid has part of their exchange. The absorption edge is the lowest vertical transition that the carriers don't block, whether or not it's allowed, with no excitons or band tails. The band that holds no carriers is taken to shift as its edge does. The array folds host states near the conduction edge onto each other, and the dopant's self-consistent potential mixes them. The scattering potential is the root-mean-square matrix element between those that first become nearly level, about 0.65 eV from the edge and 0.40 Å⁻¹ apart, times the cell's volume. Where a second band is nearly level at the same wavevector, the mean includes the element with it too, which may be zero by symmetry. In the Born approximation the rate of scattering between them goes as its square. It isn't a mobility, and says nothing of scattering between other states. It's left out where the dopant mixes them strongly with further levels.", "known_error": "The masses missed our check against measured plasma energies: for 10 pairs of host and dopant, HSE06's median error was 32%, and the meta-GGAs' 19 to 34%. In HSE06, Mo in In₂O₃ got no mass, and counts as a miss. P in Ge was within 1%, Sn in In₂O₃ about 10% too light, C in GaAs 45% too heavy, and Nb in SrTiO₃ 65% too light. Two labs' masses for Al in ZnO themselves differ by a factor of 1.8. The rise of the absorption edge, or of the Fermi level over the valence edge, missed our check: for 10 donors in oxides and GaN, HSE06's was always above the measured one, by a median of 0.24 eV, or 82%, and the meta-GGAs' by 0.23 to 0.29 eV. It had the right order in 39 of the 41 pairs of one lab's samples that differ by over 0.05 eV. The gap's narrowing by carriers missed our check: for Si in β-Ga₂O₃ and Zn in GaAs, HSE06 gave only about 12% of that inferred from measurements, and the meta-GGAs about 5%. In our tests on F in ZnO and Al in Si, a cutoff of 620 eV with finer grids moved the meta-GGAs' change of gap, Fermi level and mass by at most 1%. For Al in 54 atoms of Si, a finer k-mesh moved HSE06's by 3%, 1% and under 1%. The array's shape matters. For 147 dopants in two shapes of cell, scaled to one concentration, r²SCAN's change of gap differed by a median of 0.012 eV (28% of it), and for one in ten by over 0.04 eV, or more than its own size. Between two shapes of cell, for 120 donors and acceptors in r²SCAN, the dopant's effect on the Fermi level differed by a median of 0.006 eV (2% of its depth), and for one in ten by over 0.04 eV (9%). Its effect on the mass differed by under 4% of the mass for nine in ten.", "r²SCAN, a meta-GGA": {"k_mesh": "3×3×3, through Γ", "spin": "It was run without spin.", "outcome": "Each dopant gives 1 free electron to the host's conduction band, or 6.1×10²⁰ cm⁻³.", "undoped_gap_eV": 2.326, "gap_change_eV": -0.066, "conduction_edge": {"shift_eV": -0.102, "weight_kept_percent": 98, "on_the_dopant_percent": 1.2}, "valence_edge": {"shift_eV": -0.036, "weight_kept_percent": 99, "on_the_dopant_percent": 0.2}, "free_electrons": {"with_the_dopant": {"fermi_level_above_the_conduction_edge_eV": 0.947, "fermi_level_above_the_valence_edge_eV": 3.207, "absorption_edge's_rise_eV": 0.999, "optical_mass_in_electron_masses": 0.377, "unscreened_plasma_energy_eV": 1.49}, "undoped_in_a_uniform_background": {"gap_change_eV": -0.012, "fermi_level_above_the_conduction_edge_eV": 0.97, "absorption_edge's_rise_eV": 1.076, "optical_mass_in_electron_masses": 0.369, "unscreened_plasma_energy_eV": 1.51}, "undoped_with_rigid_bands": {"fermi_level_above_the_conduction_edge_eV": 0.968, "absorption_edge's_rise_eV": 1.086, "optical_mass_in_electron_masses": 0.37, "optical_mass_by_axis": {"across c": 0.385, "along c": 0.343}, "unscreened_plasma_energy_eV": 1.51, "states_at_the_fermi_level_per_eV_cm3": 1.3e+21}, "rigid_bands'_change_with_spin_orbit_coupling": {"fermi_level's_depth_eV": 0.0, "optical_mass_percent": 0}}, "band_at_the_fermi_surface": {"slope_over_the_undoped_band's": 0.98, "with_only_the_seven_nearest_put_down_to_the_array": 0.97, "with_the_array's_own_slowing": 0.94, "weight_kept_percent": 92, "on_the_dopant_percent": 2.1, "mostly_in_its_shell": "s", "on_the_replaced_atom_when_undoped_percent": 0.9}, "scattering_potential_for_electrons_eV_ang3": 150.0}, "TASK, a meta-GGA made for band gaps": {"k_mesh": "3×3×3, through Γ", "spin": "It was run without spin.", "outcome": "Each dopant gives 1 free electron to the host's conduction band, or 6.1×10²⁰ cm⁻³.", "undoped_gap_eV": 2.982, "gap_change_eV": -0.077, "conduction_edge": {"shift_eV": -0.113, "weight_kept_percent": 98, "on_the_dopant_percent": 1.2}, "valence_edge": {"shift_eV": -0.036, "weight_kept_percent": 99, "on_the_dopant_percent": 0.2}, "free_electrons": {"with_the_dopant": {"fermi_level_above_the_conduction_edge_eV": 0.925, "fermi_level_above_the_valence_edge_eV": 3.83, "absorption_edge's_rise_eV": 0.969, "optical_mass_in_electron_masses": 0.368, "unscreened_plasma_energy_eV": 1.51}, "undoped_in_a_uniform_background": {"gap_change_eV": -0.024, "fermi_level_above_the_conduction_edge_eV": 0.947, "absorption_edge's_rise_eV": 1.043, "optical_mass_in_electron_masses": 0.361, "unscreened_plasma_energy_eV": 1.53}, "undoped_with_rigid_bands": {"fermi_level_above_the_conduction_edge_eV": 0.943, "absorption_edge's_rise_eV": 1.064, "optical_mass_in_electron_masses": 0.362, "optical_mass_by_axis": {"across c": 0.379, "along c": 0.333}, "unscreened_plasma_energy_eV": 1.52, "states_at_the_fermi_level_per_eV_cm3": 1.3e+21}}, "band_at_the_fermi_surface": {"slope_over_the_undoped_band's": 0.98, "with_only_the_seven_nearest_put_down_to_the_array": 0.98, "with_the_array's_own_slowing": 0.95, "weight_kept_percent": 93, "on_the_dopant_percent": 2.0, "mostly_in_its_shell": "s", "on_the_replaced_atom_when_undoped_percent": 0.9}, "scattering_potential_for_electrons_eV_ang3": 160.0}, "LAK, a meta-GGA made for gaps and bonding": {"k_mesh": "3×3×3, through Γ", "spin": "It was run without spin.", "outcome": "Each dopant gives 1 free electron to the host's conduction band, or 6.1×10²⁰ cm⁻³.", "undoped_gap_eV": 2.699, "gap_change_eV": -0.074, "conduction_edge": {"shift_eV": -0.108, "weight_kept_percent": 97, "on_the_dopant_percent": 1.3}, "valence_edge": {"shift_eV": -0.035, "weight_kept_percent": 99, "on_the_dopant_percent": 0.2}, "free_electrons": {"with_the_dopant": {"fermi_level_above_the_conduction_edge_eV": 0.905, "fermi_level_above_the_valence_edge_eV": 3.53, "absorption_edge's_rise_eV": 0.948, "optical_mass_in_electron_masses": 0.381, "unscreened_plasma_energy_eV": 1.49}, "undoped_in_a_uniform_background": {"gap_change_eV": -0.01, "fermi_level_above_the_conduction_edge_eV": 0.931, "absorption_edge's_rise_eV": 1.037, "optical_mass_in_electron_masses": 0.372, "unscreened_plasma_energy_eV": 1.5}, "undoped_with_rigid_bands": {"fermi_level_above_the_conduction_edge_eV": 0.929, "absorption_edge's_rise_eV": 1.046, "optical_mass_in_electron_masses": 0.373, "optical_mass_by_axis": {"across c": 0.387, "along c": 0.346}, "unscreened_plasma_energy_eV": 1.5, "states_at_the_fermi_level_per_eV_cm3": 1.3e+21}}, "band_at_the_fermi_surface": {"slope_over_the_undoped_band's": 0.98, "with_only_the_seven_nearest_put_down_to_the_array": 0.97, "with_the_array's_own_slowing": 0.94, "weight_kept_percent": 91, "on_the_dopant_percent": 2.2, "mostly_in_its_shell": "s", "on_the_replaced_atom_when_undoped_percent": 0.9}, "scattering_potential_for_electrons_eV_ang3": 160.0}, "no_result": {"HSE06": "It wasn't run in this cell."}, "agreement": "The methods agree on the number of free carriers. At the undoped lattice the gap narrows in r²SCAN, TASK and LAK. Against the rigid bands', the optical mass changes by no more than 8% in r²SCAN, TASK and LAK."}, "run_times": ["PBEsol relaxation of a doped cell in VASP, 6 runs (72 atoms): 216 to 376 s each on 8 vCPUs (AMD EPYC, Intel Xeon).", "r²SCAN relaxation of a doped cell in VASP, 4 runs (72 to 144 atoms): 370 to 8,642 s each on 32 vCPUs (AMD EPYC).", "r²SCAN bands of the doped cell in VASP (144 atoms): 2,787 s on 32 vCPUs (AMD EPYC).", "r²SCAN bands of the undoped cell in VASP (144 atoms): 2,691 s on 32 vCPUs (AMD EPYC).", "r²SCAN bands of the undoped cell with carriers in a uniform background in VASP (144 atoms): 1,596 s on 32 vCPUs (Intel Xeon).", "TASK bands of the doped cell in VASP (144 atoms): 3,895 s on 32 vCPUs (AMD EPYC).", "TASK bands of the undoped cell in VASP (144 atoms): 1,520 s on 32 vCPUs (AMD EPYC).", "TASK bands of the undoped cell with carriers in a uniform background in VASP (144 atoms): 2,901 s on 32 vCPUs (AMD EPYC).", "LAK bands of the doped cell in VASP (144 atoms): 2,305 s on 32 vCPUs (AMD EPYC).", "LAK bands of the undoped cell in VASP (144 atoms): 2,446 s on 32 vCPUs (AMD EPYC).", "LAK bands of the undoped cell with carriers in a uniform background in VASP (144 atoms): 2,243 s on 32 vCPUs (AMD EPYC).", "r²SCAN stress of the doped cell in VASP (144 atoms): 4,783 s on 32 vCPUs (AMD EPYC).", "r²SCAN stress of the undoped cell in VASP (144 atoms): 1,853 s on 32 vCPUs (AMD EPYC)."]}